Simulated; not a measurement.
{"reaction": "[Al(H₂O)₆]³⁺ + NO₂⁻ ⇌ [Al(NO₂)(H₂O)₅]²⁺ + H₂O", "what": "Binding of NO₂⁻, to give Al(III) with 1 × nitrite, at a net charge of +2", "ligand": {"name": "nitrite", "as_a_neutral_molecule": "HNO₂", "SMILES_without_its_movable_protons,_and_with_its_donors_numbered": "[O-:1][N:3]=[O:2]"}, "about": "An equilibrium in water at 25 °C and infinite dilution, of the sort that decides what wet etches, cleans and polishes dissolve and keep in solution. A complex here has one central atom, and is given in its lowest form found, with whatever number of bound waters that has. Ions and ligands are crossed to fill series, so many of these species would really precipitate, polymerise or react further, or form too slowly to be seen, and none of that is considered.", "series": ["Binding of NO₂⁻, to give M(III) with 1 × nitrite, at a net charge of +2", "Binding of L, with a charge of −1, to give Al(III) with 1 × L, at a net charge of +2", "Binding of NO₂⁻, to give Al(III) with n × nitrite, at a net charge of +3 − n"], "method": {"solvent": "There are two models of the water, both inside a continuum. The fuller one gives each solute 12 explicit outer waters, beyond any that are bound to its centre. The other has no outer waters. The continuum has no hydrogen bonds, and hydrates small or highly charged ions too weakly, so without outer waters a reaction that neutralises charge is often too favourable by many powers of ten.", "structures": "The learned potential OrbMol-v2, with a cheap continuum and corrections from DFT, searched the number of bound waters, the donors, the protons' places, the shape and the conformation. The lowest forms were then relaxed in B3LYP-D4 by PySCF, in C-PCM water with SMD's radii, with def2-SVP on H to F, def2-TZVP on heavier atoms (less the main groups' f functions), and diffuse functions on N, chalcogens and halogens. They were ranked by their free energy in ωB97M-V, the main method, less 8 kJ/mol for each bound water, which is our estimate of its gain from outer waters. The lowest was given outer waters, as were any close second and any likely form with one or two more bound waters, which may last only among outer ones. The lowest of those was then taken, by that method and the potential's vibrations, or by DFT's own where those were in doubt. It's used in every method. The model with no outer waters uses the form from which that cluster was begun, which needn't be its own lowest. Except under its clusters, a species is described below as it is with no outer waters.", "outer_waters": "The learned potential searched about 250 arrangements of the outer waters on that form, and B3LYP-D4 relaxed the whole of the likeliest cluster in which the solute keeps its protons and ligands. Its vibrations are from one-sided differences of DFT's forces, less the potential's estimate of their anharmonic error. A solute X has the chemical potential of X(H₂O)₁₂, less that of (H₂O)₁₂ at a twelfth of the liquid's concentration. One minimum so stands for the liquid's many arrangements. Bound waters may come off as it relaxes, which leaves more than 12 outer ones, and those further ones are subtracted at water's own chemical potential. The solute's conformation isn't searched again among the waters, so it may keep an inner hydrogen bond that they would really open. A free ligand, or an ion with only water's ligands, usually has the mean of two or three independent searches. Any CCSD(T) value with outer waters is ωB97M-V's, plus what CCSD(T) changes in the reaction without them, in which each proton is for this counted as H₃O⁺ less H₂O. There is none if a species has another form among the waters.", "free_energies": "All methods share the terms for nuclear motion: a rigid rotor with B3LYP-D4's unscaled harmonic vibrations, from differences of its forces, with Grimme's free-rotor entropy for modes under about 100 cm⁻¹. Small imaginary wavenumbers, which waters' nearly free turns often give, count as real. The terms include the spin's multiplicity and the symmetry number, which for a complex and its clusters is that of its donors on the nearest ideal polyhedron, halved if it's chiral and its ligand isn't. A linear complex has the whole molecule's, if that is larger. Other forms, conformers and orbital degeneracy aren't counted. Solutes are at 1 mol/L, and water is the pure liquid.", "energies": "Final energies are single points by PySCF, in the def2-TZVPD basis with density fitting, in SMD's continuum of water at 25 °C, with SMD18's radii for Br and I and at least 2 Å for each metal. Elements past Kr have def2's scalar-relativistic core potentials, and there is no other relativity, no spin–orbit coupling and no counterpoise correction. The second continuum is C-PCM, with 1.2 times the van der Waals radii (1.32 Å for H, and at least 2.4 Å for metals) and no surface tensions. The values in a vacuum are on the same structures. There most ions with two or more negative charges don't bind their last electrons, which only the basis holds in. CCSD(T) is a composite estimate of its basis limit in a vacuum, with ωB97M-V's solvation energy added: Hartree–Fock in quadruple zeta, MP2's correlation extrapolated from triple and quadruple zeta (both by PySCF), and Psi4's DLPNO-CCSD(T) less its local MP2 in triple zeta, with its normal cut-offs, but for a tight one on pairs and looser ones on triples. The bases are jun-cc-pV(n+d)Z for H, B to F and Al to Cl, cc-pwCVnZ for the d block, and aug-cc-pwCVnZ less its highest diffuse shell for the heavier p block, with core potentials from Cu on. The d block's outer cores and the heavier p block's d shells are correlated, and other cores are frozen. On 14 small reactions of ours, the local approximation was 0.014 eV (0.6% of their mean size) from canonical CCSD(T) on average, and at most 0.04 eV (3%), and bound every complex a little too weakly.", "water": "With outer waters, a water molecule's chemical potential is the step from (H₂O)₁₂ to (H₂O)₁₃, by the means of about 16 searches of each. Without them, it's that of one molecule in the continuum, at 55.34 mol/L.", "properties": "Charges, spins and Wiberg's bond orders are of ωB97M-V's orbitals in SMD, in intrinsic atomic orbitals that are built on the free atoms' Hartree–Fock orbitals. The frontier levels are that calculation's too, where the lowest empty one is often a diffuse state, and the dipole is about the centre of mass.", "tests": "Of 464 species that were searched again with twice the starts, 13 came out over 14 kJ/mol lower with outer waters, which is 2.5 powers of ten in a constant, and 13 as much higher. The largest fall was 25 kJ/mol. Of 925 searches of outer waters on ions that had several, 1 ended over 25 kJ/mol above their middle one, or the lower of two. Such a stray is left out, but wouldn't be noticed in a complex with a ligand, which nearly always has only one. In 189 reactions with no outer waters, ωB97M-V/def2-QZVPPD was 2.9 kJ/mol from the main method on average (4.2% of their free energies' mean size). In 189 reactions with no outer waters, ωB97M-V by Psi4 was 0.9 kJ/mol from the main method on average (1.3% of their free energies' mean size).", "runs": "The runs below include those on rival forms, whose warnings needn't apply to the forms that are used."}, "results": [{"model": "with 12 outer waters", "equation": "[Al(H₂O)₆]³⁺ + NO₂⁻ ⇌ [Al(NO₂)(H₂O)₅]²⁺ + H₂O", "known_error": "Against 553 binding constants that were measured, or follow from measured constants, ωB97M-V's values with 12 outer waters were 2.5 powers of ten off on average (50% of their mean size), with a mean error of +1.8. The other methods' average misses were: PBE0-D3(BJ) 3.3, r²SCAN-D4 2.9, CCSD(T) 2.5 (on 131). Between like-charged cases that differ only in the ion or the ligand, the 2741 changes were off by 67% of their measured mean size, and 92% of the 1754 of a power of ten or more had the right sign. Within one oxidation state, the 2708 changes were off by 67% of their measured mean size, and 92% of the 1736 of a power of ten or more had the right sign. The check of ωB97M-V, whose marks were 2 powers of ten, 50% and 85%, was missed. For the 172 with a ligand that we class, like this one, as binding by two donors, the mean error was +2.3, with a standard deviation of 1.8. For the 51 with this case's charges, the mean error was +0.3, with a standard deviation of 2.1. For the 10 with this ion, the mean error was +3.8, with a standard deviation of 4.7. For the 2 with this ligand, the mean error was +1.4.", "scatter": "Independent searches of one solute's outer waters scatter by about 6 kJ/mol, which here is a standard deviation of about 1.3 in the value.", "log₁₀ K of binding": {"ωB97M-V": 1.6, "PBE0-D3(BJ)": 2.1, "r²SCAN-D4": 1.9, "CCSD(T)": 2.5}, "agreement": "The 4 methods agree in sign, and span 0.9, or 56% of ωB97M-V's value. They share the structures and the model of the water, whose errors aren't in that spread."}, {"model": "with no outer waters", "equation": "[Al(H₂O)₆]³⁺ + NO₂⁻ ⇌ [Al(NO₂)(H₂O)₅]²⁺ + H₂O", "known_error": "Against 553 binding constants that were measured, or follow from measured constants, ωB97M-V's values with no outer waters were 9.3 powers of ten off on average (185% of their mean size), with a mean error of +9.3. The other methods' average misses were: PBE0-D3(BJ) 10.0, r²SCAN-D4 10.1, LC-ωPBE-D3(BJ) 10.4, CCSD(T) 9.1 (on 188). Between like-charged cases that differ only in the ion or the ligand, the 2741 changes were off by 121% of their measured mean size, and 93% of the 1754 of a power of ten or more had the right sign. Within one oxidation state, the 2708 changes were off by 120% of their measured mean size, and 93% of the 1736 of a power of ten or more had the right sign. The check of ωB97M-V, whose marks were 2 powers of ten, 50% and 85%, was missed. For the 172 with a ligand that we class, like this one, as binding by two donors, the mean error was +9.8, with a standard deviation of 4.6. For the 51 with this case's charges, the mean error was +10.5, with a standard deviation of 5.4. For the 10 with this ion, the mean error was +20.4, with a standard deviation of 11.9. For the 2 with this ligand, the mean error was +3.7.", "log₁₀ K of binding": {"ωB97M-V": 7.1, "PBE0-D3(BJ)": 6.8, "r²SCAN-D4": 7.3, "LC-ωPBE-D3(BJ)": 6.6, "CCSD(T)": 7.9}, "agreement": "The 5 methods agree in sign, and span 1.3, or 18% of ωB97M-V's value. They share the structures and the model of the water, whose errors aren't in that spread.", "in_another_continuum": {"ωB97M-V in C-PCM": 12.4}}], "free_energy's_parts_kJ_per_mol": {"ωB97M-V energy in a vacuum": -1251.9, "ωB97M-V SMD solvation": 1203.8, "B3LYP-D4 nuclear motion, with spin and symmetry": 7.9, "total with no outer waters": -40.3, "ωB97M-V change to the model with outer waters": 31.3, "total with 12 outer waters": -9.0}, "species": [{"species": "[Al(H₂O)₆]³⁺", "spin": "singlet", "coordination_number": 6, "shape": "octahedral", "bonds_to_the_centre": [{"donor": "H₂O", "B3LYP-D4_lengths_Å": [1.901, 1.901, 1.902, 1.902, 1.902, 1.903], "ωB97M-V_bond_orders": [0.38, 0.38, 0.38, 0.38, 0.37, 0.38]}], "ωB97M-V_charges_e": {"Al": 1.6, "H₂O, on average": 0.23}, "most_positive_proton": {"on": "O", "ωB97M-V_charge_e": 0.462, "B3LYP-D4_bond_length_Å": 0.973}, "ωB97M-V_levels_eV": {"highest filled": -13.354, "lowest empty": 0.156}, "ωB97M-V_dipole_D": 2.11, "ωB97M-V_SMD_solvation_energy_kJ_per_mol": -1971.8, "CCSD_T1_diagnostic": 0.008, "B3LYP-D4_zero_point_energy_kJ_per_mol": 400.5, "B3LYP-D4_symmetric_stretch_of_the_bonds_to_the_centre_cm⁻¹": 475, "symmetry_number": 24, "searched": {"relaxations by the learned potential": 264, "constitutions ranked by DFT": 7, "forms that DFT began to relax": 2}, "its_clusters_with_outer_waters": [{"hydrogen_bonds_given_to_the_outer_waters": 12, "hydrogen_bonds_taken_from_them": 1, "ωB97M-V_charge_on_them_e": 1.05, "B3LYP-D4_bonds_to_the_centre_Å": {"H₂O": [1.897, 1.899, 1.904, 1.906, 1.91, 1.936]}, "ωB97M-V_chemical_potential_less_that_with_no_outer_waters_kJ_per_mol": -100.9}, {"hydrogen_bonds_given_to_the_outer_waters": 12, "hydrogen_bonds_taken_from_them": 1, "ωB97M-V_charge_on_them_e": 1.06, "B3LYP-D4_bonds_to_the_centre_Å": {"H₂O": [1.897, 1.903, 1.908, 1.912, 1.913, 1.917]}, "ωB97M-V_chemical_potential_less_that_with_no_outer_waters_kJ_per_mol": -102.1}, {"hydrogen_bonds_given_to_the_outer_waters": 12, "hydrogen_bonds_taken_from_them": 1, "ωB97M-V_charge_on_them_e": 1.04, "B3LYP-D4_bonds_to_the_centre_Å": {"H₂O": [1.903, 1.906, 1.907, 1.907, 1.916, 1.925]}, "ωB97M-V_chemical_potential_less_that_with_no_outer_waters_kJ_per_mol": -100.4}]}, {"species": "NO₂⁻", "spin": "singlet", "ωB97M-V_most_negative_donor's_charge_e": -0.6, "ωB97M-V_levels_eV": {"highest filled": -8.761, "lowest empty": 1.874}, "ωB97M-V_dipole_D": 0.68, "ωB97M-V_SMD_solvation_energy_kJ_per_mol": -277.5, "CCSD_T1_diagnostic": 0.0235, "B3LYP-D4_zero_point_energy_kJ_per_mol": 20.8, "symmetry_number": 2, "searched": {"relaxations by the learned potential": 132, "constitutions ranked by DFT": 1, "forms that DFT began to relax": 2}, "its_clusters_with_outer_waters": [{"hydrogen_bonds_given_to_the_outer_waters": 0, "hydrogen_bonds_taken_from_them": 5, "ωB97M-V_charge_on_them_e": -0.32, "ωB97M-V_chemical_potential_less_that_with_no_outer_waters_kJ_per_mol": 7.4}, {"hydrogen_bonds_given_to_the_outer_waters": 0, "hydrogen_bonds_taken_from_them": 5, "ωB97M-V_charge_on_them_e": -0.29, "ωB97M-V_chemical_potential_less_that_with_no_outer_waters_kJ_per_mol": 0.9}, {"hydrogen_bonds_given_to_the_outer_waters": 0, "hydrogen_bonds_taken_from_them": 5, "ωB97M-V_charge_on_them_e": -0.32, "ωB97M-V_chemical_potential_less_that_with_no_outer_waters_kJ_per_mol": 3.1}]}, {"species": "[Al(NO₂)(H₂O)₅]²⁺", "spin": "singlet", "coordination_number": 6, "shape": "octahedral", "opposite_each_other": ["H₂O and H₂O", "H₂O and H₂O", "H₂O and O of NO₂"], "bonds_to_the_centre": [{"donor": "O of NO₂", "B3LYP-D4_lengths_Å": [1.876], "ωB97M-V_bond_orders": [0.43]}, {"donor": "H₂O", "B3LYP-D4_lengths_Å": [1.9, 1.905, 1.908, 1.926, 1.927], "ωB97M-V_bond_orders": [0.37, 0.37, 0.36, 0.36, 0.36]}], "ωB97M-V_charges_e": {"Al": 1.53, "NO₂": -0.64, "H₂O, on average": 0.22}, "most_positive_proton": {"on": "O", "ωB97M-V_charge_e": 0.461, "B3LYP-D4_bond_length_Å": 0.973}, "ωB97M-V_levels_eV": {"highest filled": -10.114, "lowest empty": 0.33}, "ωB97M-V_dipole_D": 15.79, "ωB97M-V_SMD_solvation_energy_kJ_per_mol": -1014.7, "CCSD_T1_diagnostic": 0.0129, "B3LYP-D4_zero_point_energy_kJ_per_mol": 361.2, "symmetry_number": 4, "searched": {"relaxations by the learned potential": 176, "constitutions ranked by DFT": 16, "forms that DFT began to relax": 9}, "B3LYP-D4_harmonic_wavenumbers_cm⁻¹": "46 61 113 129 145 162 172 179 189 222 227 229 242 251 257 272 280 296 302 330 355 380 418 446 460 515 529 552 692 717 723 728 757 879 1098 1548 1579 1586 1593 1602 1606 3638 3724 3725 3729 3735 3771 3793 3793 3799 3806", "B3LYP-D4_atoms_Å": "Al 0.000 0.000 0.000; O -2.883 1.613 -2.017; N -2.145 0.757 -1.594; O -1.233 1.189 -0.765; O -1.194 -0.496 1.429; O 1.297 -1.127 0.829; O 1.334 0.371 -1.338; O -0.629 -1.448 -1.066; O 0.618 1.457 1.051; H -1.417 0.165 2.107; H -2.010 -0.983 1.222; H 1.048 -1.796 1.489; H 2.074 -1.452 0.342; H 1.676 1.277 -1.434; H 1.233 0.004 -2.234; H -1.463 -1.294 -1.554; H -0.619 -2.368 -0.749; H 0.380 2.378 0.844; H 1.495 1.455 1.471", "its_clusters_with_outer_waters": [{"hydrogen_bonds_given_to_the_outer_waters": 9, "hydrogen_bonds_taken_from_them": 2, "ωB97M-V_charge_on_them_e": 0.77, "B3LYP-D4_bonds_to_the_centre_Å": {"O of NO₂": [1.945], "H₂O": [1.879, 1.895, 1.899, 1.9, 1.934]}, "ωB97M-V_chemical_potential_less_that_with_no_outer_waters_kJ_per_mol": -75.1}], "the_first_cluster's_B3LYP-D4_atoms_Å": "Al 0.000 0.000 0.000; O -2.316 2.071 -2.448; N -1.525 1.221 -2.094; O -1.272 1.219 -0.824; O -1.279 -0.320 1.338; O 1.315 -1.044 0.890; O 1.292 0.387 -1.337; O -0.649 -1.491 -0.973; O 0.623 1.537 0.995; H -1.596 0.395 1.964; H -1.474 -1.229 1.725; H 1.122 -1.613 1.680; H 1.926 -1.584 0.302; H 1.350 1.312 -1.722; H 1.565 -0.273 -2.027; H -0.686 -1.523 -1.961; H -0.728 -2.423 -0.615; H 0.561 2.476 0.652; H 1.490 1.437 1.417; O -0.734 -1.170 -3.636; H -1.439 -1.558 -4.177; H -1.013 -0.252 -3.435; O 1.010 -2.880 2.834; H 1.600 -2.878 3.603; H 1.319 -3.609 2.244; O -1.699 -2.711 2.322; H -1.620 -3.248 1.502; H -0.815 -2.825 2.735; O 0.294 3.990 0.067; H 0.718 4.717 0.548; H -0.669 4.033 0.281; O -0.907 -3.942 -0.037; H -0.015 -4.304 0.198; H -1.319 -4.583 -0.635; O 1.616 -4.541 0.742; H 2.141 -3.932 0.163; H 2.045 -5.409 0.695; O -2.276 3.343 0.698; H -3.100 3.760 0.403; H -2.116 2.595 0.077; O -2.215 1.628 2.867; H -2.282 2.348 2.196; H -1.580 1.951 3.525; O 1.931 -1.507 -3.127; H 2.553 -1.287 -3.838; H 1.036 -1.520 -3.534; O 2.795 -2.559 -0.684; H 2.518 -2.322 -1.596; H 3.767 -2.387 -0.633; O 1.329 2.856 -2.253; H 2.213 3.218 -2.420; H 0.975 3.373 -1.494; O 5.490 -2.104 -0.526; H 5.733 -1.240 -0.896; H 5.800 -2.069 0.393"}], "run_times": ["a search by a learned potential (OrbMol-v2, with a cheap continuum), with single points by B3LYP-D4 in C-PCM water in PySCF, 3 runs (3 to 22 atoms): 18 to 154 s each on 8 vCPUs (AMD EPYC).", "relaxation of the likeliest forms by B3LYP-D4 in C-PCM water, in PySCF, 3 runs (19 atoms): 117 to 488 s each on 8 vCPUs (AMD EPYC).", "a search by a learned potential (OrbMol-v2, with a cheap continuum), with single points and forces by B3LYP-D4 in C-PCM water in PySCF, 2 runs (19 to 22 atoms): 209 to 400 s each on 8 vCPUs (AMD EPYC).", "relaxation of the likeliest forms by B3LYP-D4 in C-PCM water, in PySCF, 2 runs (3 atoms): 17 to 52 s each on 4 vCPUs (AMD EPYC, Intel Xeon).", "vibrations by B3LYP-D4 in C-PCM water, in PySCF, 2 runs (3 atoms): 5 to 14 s each on 4 vCPUs (AMD EPYC, Intel Xeon).", "def2-TZVPD single points in PySCF, in four functionals in SMD water, and in ωB97M-V also in C-PCM and a vacuum, 9 runs (3 to 19 atoms): 11 to 434 s each on 4 vCPUs (AMD EPYC, Intel Xeon).", "vibrations by B3LYP-D4 in C-PCM water, in PySCF, 3 runs (19 atoms): 289 to 468 s each on 16 vCPUs (AMD EPYC).", "a search of outer waters by a learned potential (OrbMol-v2, with a cheap continuum), 7 runs (39 to 55 atoms): 355 to 1,184 s each on 32 vCPUs (AMD EPYC, Intel Xeon).", "relaxation with outer waters by B3LYP-D4 in C-PCM water, in PySCF, 7 runs (39 to 55 atoms): 247 to 1,426 s each on 16 vCPUs (AMD EPYC, Intel Xeon).", "vibrations with outer waters by B3LYP-D4 in C-PCM water, in PySCF, 11 runs (39 to 55 atoms): 815 to 2,334 s each on 32 vCPUs (AMD EPYC).", "def2-TZVPD single points in PySCF, in three functionals in SMD water, 4 runs (55 atoms): 827 to 2,255 s each on 16 vCPUs (AMD EPYC, Intel Xeon).", "def2-TZVPD single points in PySCF, in three functionals in SMD water, 3 runs (39 atoms): 822 to 1,044 s each on 8 vCPUs (AMD EPYC, Intel Xeon)."]}